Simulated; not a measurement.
{"formula": "LiSrPuSe3", "space_group": "P2_1/m", "property": "band gap", "method": {"name": "HSE06, without phonons or spin–orbit coupling", "program": "dft", "known_error": "We have no test on such magnets, and in our tests on four magnetic dioxides of actinides HSE06 missed the measured gap by 0.3 eV on average."}, "notes": ["The least direct gap is taken within one spin.", "Spin–orbit coupling, which is left out, splits a partly filled f shell, and may change this gap markedly.", "Coordinates of k are in the reciprocal axes of the conventional cell.", "The remaining notes are on the crystal's structure and ground state.", "A partly filled 5f shell has several states in r²SCAN, and a calculation can end in one that is up to 0.1 eV per atom above the lowest, with another gap and another ranking of the magnetic orders.", "r²SCAN puts the filled 5f levels of plutonium too high and the empty ones too low, so the real gap may be much wider than r²SCAN's.", "r²SCAN+rVV10 can choose the wrong magnetic order, or give one to a crystal that really has none."], "caution": "Some of these results are doubtful; see the notes after them.", "structure": {"cell": {"a": 8.655, "b": 4.213, "c": 8.989, "beta": 102.29}, "sites": [["Li", "2e", 0.0859, 0.25, 0.0854], ["Sr", "2e", 0.1836, 0.25, 0.7338], ["Pu", "2e", 0.6689, 0.25, 0.6666], ["Se", "2e", 0.1064, 0.25, 0.3674], ["Se", "2e", 0.5665, 0.25, 0.3327], ["Se", "2e", 0.7895, 0.25, 0.9925]], "relaxed_in": "r²SCAN+rVV10", "starting_structure": "a calculated one from the Alexandria database"}, "values": {"band_gap_eV": 1.64, "gap_type": "indirect, but nearly direct", "valence_top_at": "zone-boundary point k = (0, 0, 0.5)", "conduction_bottom_at": "Γ", "least_direct_gap_eV": 1.66, "least_direct_gap_at": "Γ", "band_gap_with_spin_orbit_eV": null}, "ground_state": {"method": "r²SCAN+rVV10", "program": "dft", "energy_above_hull_meV_per_atom": 49, "band_gap_eV": 0.49, "band_gap_with_spin_orbit_eV": 0.52, "magnetic_order": "ferromagnetic", "kind_of_order_is_decided_in_this_method": false}, "notes_on_the_results": {"notes": ["Both edges belong to the majority spin.", "HSE06's state is the lower of two that were found with the d or f orbitals filled differently, by 1 meV per atom.", "HSE06 with spin–orbit coupling isn't set up here for magnets. The change that the coupling makes in r²SCAN+rVV10 would leave a gap of 1.67 eV, but what it does to this partly filled shell there needn't hold in HSE06.", "The remaining notes are on the crystal's structure and ground state.", "The ground state's moments on plutonium are the spins alone, without the orbital moments that spin–orbit coupling brings. The real moments on plutonium, and their order, may be quite different, or they may vanish.", "The magnetic order is undecided, since the lowest states are too close to rank with confidence."]}, "run_times": {"this_property": ["HSE06 single point with band energies, 2 runs (12 atoms, 30 k-points, bands at 11 k-points, spin-polarised): 16 min each on 16 vCPUs (Intel Xeon).", "PBEsol+U single point, 2 runs (12 atoms, 12 k-points, spin-polarised): 22 to 44 s each on 4 vCPUs (Intel Xeon).", "PBEsol+U search for the lowest filling of the orbitals (12 atoms, 12 k-points, spin-polarised, light settings): 4.6 min on 4 vCPUs (Intel Xeon).", "Together these used 9.1 vCPU-hours."]}}